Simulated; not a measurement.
{"material": "amorphous Zn₇₆In₂₄ oxide", "nominal_atomic_percent": {"In": 11.32, "O": 52.83, "Zn": 35.85}, "how_its_cells_were_made": "The learned potential PET-MAD-S 1.6 cooled 6 melts of about 102 atoms (starting temperature 2500 to 3000 K) at 57 to 170 K/ps, with its pressure corrected to DFT's, to 45% of their starting temperature, and then to 300 K in a few ps. VASP, in r²SCAN+rVV10 without spin, then relaxed each glass's atoms and volume at 0 K. Springs kept the hot anions from pairing. So fast a quench leaves more disorder than a real glass has, and the composition may really crystallise or unmix.", "cell": "Number 4 of 6. One cell's values scatter about the glass's.", "atoms_in_the_cell": {"In": 12, "O": 54, "Zn": 36}, "structure": {"method": "A learned potential's quench, last relaxed in r²SCAN+rVV10 by our DFT code.", "cubic_cell_side_angstrom": 10.827, "positions_angstrom": {"In": [[5.34, 4.62, 3.68], [4.02, 7.11, 2.15], [3.46, 7.83, 8.58], [3.21, 1.93, 4.67], [5.99, 2.7, 6.85], [4.85, 10.36, 7.5], [7.69, 6.88, 2.7], [8.17, 1.19, 2.04], [10.49, 7.8, 5.76], [2.27, 3.97, 2.31], [10.14, 9.9, 3.53], [8.27, 8.05, 8.04]], "O": [[0.9, 9.3, 4.95], [7.57, 8.28, 0.96], [6.24, 10.41, 5.9], [3.65, 6.17, 7.12], [2.14, 8.17, 2.5], [6.36, 0.27, 2.55], [3.28, 5.38, 0.93], [0.87, 9.78, 8.0], [2.86, 0.98, 6.55], [3.61, 9.93, 9.13], [3.5, 8.78, 6.58], [4.48, 3.47, 5.61], [6.28, 3.85, 10.39], [8.84, 9.12, 6.13], [4.69, 8.68, 0.92], [5.82, 5.86, 1.87], [10.61, 1.56, 6.29], [1.01, 2.81, 1.09], [3.86, 6.13, 3.98], [7.63, 2.46, 5.69], [9.22, 9.51, 9.25], [9.03, 2.77, 0.93], [9.95, 3.54, 3.78], [1.86, 10.44, 0.45], [9.69, 7.79, 3.59], [10.27, 7.13, 7.73], [0.81, 5.45, 1.97], [9.6, 4.74, 6.36], [8.72, 5.47, 1.54], [9.14, 3.5, 8.81], [0.16, 5.07, 9.93], [5.46, 1.4, 8.28], [6.38, 8.38, 3.62], [6.61, 4.56, 7.46], [6.38, 9.12, 8.69], [1.1, 6.42, 5.05], [7.25, 5.33, 4.26], [6.78, 2.99, 2.67], [6.96, 7.1, 6.66], [1.7, 3.3, 4.31], [9.77, 10.64, 1.53], [3.79, 0.14, 3.77], [0.95, 0.55, 3.28], [8.9, 0.63, 4.05], [4.05, 3.09, 2.95], [5.02, 6.65, 9.48], [1.36, 4.07, 7.15], [7.98, 6.55, 9.55], [1.95, 7.52, 9.9], [0.7, 1.57, 9.07], [7.35, 0.91, 10.7], [4.31, 1.33, 0.46], [10.53, 7.86, 0.28], [8.41, 0.92, 7.81]], "Zn": [[0.66, 6.92, 3.15], [3.04, 7.1, 5.46], [10.19, 4.06, 1.92], [6.37, 7.81, 10.29], [2.26, 9.88, 3.48], [1.86, 0.04, 9.36], [9.51, 6.24, 10.77], [7.62, 4.7, 9.12], [10.19, 0.17, 7.92], [10.68, 5.16, 7.99], [5.53, 10.35, 4.15], [5.66, 1.96, 10.13], [1.96, 10.07, 6.4], [1.38, 2.14, 7.29], [0.76, 0.92, 1.37], [3.07, 4.46, 6.53], [7.86, 5.44, 6.11], [8.59, 2.12, 9.93], [4.99, 5.23, 0.04], [7.07, 8.55, 5.39], [9.16, 9.25, 0.36], [7.47, 10.64, 9.11], [5.53, 6.15, 7.6], [1.43, 8.6, 0.72], [6.27, 9.38, 1.81], [0.33, 3.15, 10.09], [8.09, 3.47, 4.1], [1.59, 5.88, 0.09], [5.15, 1.75, 2.1], [0.37, 4.52, 5.18], [3.89, 10.33, 0.28], [0.22, 8.28, 9.13], [7.4, 4.09, 1.17], [10.78, 1.86, 4.37], [9.2, 2.79, 6.96], [8.12, 0.43, 5.86]]}}, "density": {"method": "The volume that VASP's r²SCAN+rVV10 gave after the learned potential's quench.", "known_error": "It was 4% from the measured density (root mean square) in 45 oxide glasses and dense films.", "g_per_cm3": 6.01}, "thermal_conductivity": {"method": "Calculated by the harmonic theory of Allen and Feldman, in r²SCAN+rVV10 without spin, by our plane-wave PAW DFT code. That relaxed the cell's atoms again at its volume, to 0.003 eV/Å, and found its force constants by perturbation theory, at 500 eV and Γ. They were interpolated to 4×4×4 wavevectors, with the long-ranged forces of the Born charges. A mode's diffusivity sums its couplings to the others by the heat flux, and we gave that sum's delta function a Gaussian's standard deviation of 0.89 meV, which is four spacings of the lower half of the modes. The modes have Bose–Einstein statistics, and the structure is frozen at every temperature. Anharmonicity, the long free paths of sound waves, any electrons' heat and a film's interfaces are left out.", "known_error": "It usually reads low, and it failed its check on films. For about 55 bulk oxide glasses at room temperature, it gave a median 0.8 of the measured value, and 0.65 to 1.1 for eight in ten. About a quarter of those were measured as diffusivities, which we multiplied by our own heat capacities. For 19 oxide and nitride films the median was 0.8 too, but that range was 0.5 to 1.6, and it predicted the changes between one laboratory's films no better than assuming none. In–Zn and In–Ga–Zn oxides read 0.45 to 0.75, and no oxide of Hf or Zr could be checked. Other temperatures are nearly unchecked, and the cold values can be much lower still, as Si₃N₄'s was at 100 K.", "at_300_k_w_per_m_k": 0.813, "along_x_y_and_z_at_300_k_w_per_m_k": [0.788, 0.847, 0.805], "by_temperature_w_per_m_k": {"100 K": 0.488, "150 K": 0.624, "200 K": 0.714, "250 K": 0.773, "300 K": 0.813, "400 K": 0.861, "500 K": 0.886, "600 K": 0.9}}, "dielectric_response": {"method": "Perturbation theory in r²SCAN+rVV10 by our DFT code, on a shifted 2×2×2 mesh, with the ions' part from the harmonic modes at Γ. One soft mode can dominate that part in a cell.", "known_error": "These weren't themselves checked against measurements. In 356 oxide cells both constants were a median 2% above those of a method in VASP, whose static constant erred by about 25% against measured oxides. That one was 1.6 to 1.8 times too high for five of nine films with much La or Zr, and only 0.4 to 0.6 of the four highest measured constants, those of Nb₂O₅, SrTa₂O₆, LaLuO₃ and a bismuth borate.", "electronic_dielectric_constant": 4.51, "static_dielectric_constant": 14.0, "mean_born_charges_e": {"In": 3.17, "O": -2.11, "Zn": 2.11}}, "notes_on_the_results": {"remarks": ["1 of the 6 melts showed Bragg peaks at first, and ended amorphous only when cooled again, faster."]}, "run_times": ["r²SCAN+rVV10 relaxation, perturbation theory with a field and Allen–Feldman sums in our DFT code (102 atoms): 687 s on 16 vCPUs (AMD EPYC)."]}